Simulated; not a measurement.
{"film": "amorphous In–Ga–Zn oxide (In:Ga:Zn = 1:3:6)", "defect": "two H in an oxygen vacancy", "method": "Plane-wave PAW DFT in VASP 6.6.1, with the potentials In_d, Ga_d_GW, Zn, O and H, at 450 eV, in a periodic amorphous cell of about 72 metal atoms, made self-consistent at the one k-point (¼, ¼, ¼). Each run begins with a rough one in PBEsol, which in a charged cell gives a BRMIX warning, as it starts from neutral atoms. Every run is a single point at a structure that r²SCAN relaxed in our DFT code, in a cell that a learned potential had quenched. A defect's structure is a minimum from a search about one site. It needn't be the lowest there, nor its charge the stable one. The cell has one defect for about 100 O, and a uniform background cancels any charge. Its O are matched to the perfect film's by the least movement, which also names any vacant site, and a distance from the defect is from the nearest of that site and its H. r²SCAN and LAK are meta-GGAs, and HSE06 is a screened hybrid. A shift is a core electron's binding energy, as XPS sees it, less its element's mean in the perfect cell. An initial-state shift has no hole, and is that of the depth of r²SCAN's 1s level, for the metals too. A shift with the hole comes from the cost in total energy of taking an electron from one atom's O 1s, In 3d, Ga 2p or Zn 2p shell and out of the cell, while the valence electrons relax, without spin, and the atoms and the other core electrons are held. That cost less the 1s level's depth is set against its mean over eight O, or two atoms of that metal, drawn at random from the perfect cell, and the difference is added to the initial-state shift. A defect's cell is aligned with the perfect one on the levels of the half of the atoms that lie furthest from the defect. The atoms described are any hydroxyl's O, the nearest metal to any H on metal and, where electrons are trapped, the nearby metal or pair of metals whose spheres gain most s electrons in r²SCAN. Beside an H, those must also match the metals that hold the electrons in our DFT code. If that leaves no O or no metal, the most changed one is added, which is that within 4 Å whose 1s level the defect moves most, up or down. In, Ga and Zn count as bonded to O within 2.65, 2.35 and 2.5 Å, and to H within 2.45, 2.2 and 2.25, and H to O within 1.3.", "film's_making": "The film is modelled by 8 cubic, periodic and stoichiometric cells of 154 atoms, with no surface and no hydrogen of their own. A learned potential cooled each from a melt, at 10 K/ps from 1,900 to 700 K, at no pressure. r²SCAN relaxed the cells to zero pressure, though a cube keeps a shear stress of about 1 GPa, and aged them: it put a vacancy (neutral, and +2) or a proton at each O, or a hydride beside each metal atom, relaxed, undid that and relaxed again, and kept any form that was over 0.04 eV lower with no O–O or metal–metal bond. A wider search can still find lower ones. A sputtered or ALD film isn't made so, and its structure may differ.", "known_errors": "An initial-state shift can have the wrong sign beside a defect: in our first 450 or so defects, r²SCAN's hole added 0.4 to 1.0 eV at a hydroxyl, and took 0.3 to 1.0 eV from a metal with trapped electrons, 0.2 ± 0.1 from a hydride's metal and 0.1 ± 0.2 from an O beside a vacancy. Beside a charged defect that was alone, with no free carriers, the shifts would be roughly 0.2 eV higher for each positive charge and lower for each negative one, which can be 100% of them, and that isn't added. The few drawn atoms leave the zero of the shifts with a hole unsure by about 0.04 eV, or 8% of a shift of 0.5 eV. In five defects' cells, a cutoff of 600 eV or four k-points moved r²SCAN's shifts by at most 0.01 eV, or 2% of their mean size. Between gases, such shifts were within about 5% of those of PySCF with all electrons, though each metal had only two or three gases. No larger cell was tried, and no second code has repeated a film.", "lab_check": "Against hydroxyls' measured O 1s shifts in eight crystalline hydroxides and oxyhydroxides, r²SCAN's were 14% (0.16 eV) off on average, mostly too small, which passes our bar of 25%. LAK's and HSE06's were 12% off. In amorphous InGaZnO₄, ZnGa₂O₄ and ZnAl₂O₄, seven separations of O 1s from a metal's line, less the same in that metal's own oxide, were 92% (0.23 eV) off in r²SCAN, which misses that bar, though the sources themselves scatter by 0.1 to 0.3 eV. The shifts of metal–metal bonds in GaSe and InSe had the right sign and were 33% too small, but are too few for a test. No shift at a vacancy or a hydride was checked.", "series": "XPS shifts: pairs of H in oxygen vacancies in amorphous In–Ga–Zn oxide (In:Ga:Zn = 1:3:6)", "cell": {"name": "cell 1, site 139", "atoms_with_no_defect": "In7 Ga21 Zn42 O84", "side_Å": 12.53, "film's_density_g/cm³": 5.44}, "charge": "0", "hydrogen_is": "two H on metals", "metals_about_the_vacant_site_in_the_perfect_film": "InGaZn", "atoms_within_4_Å_of_the_defect_or_described_below,_by_their_numbers_in_this_cell,_xyz_in_Å": "the vacant site: -0.74 -0.77 0.79; H 153: 0.00 0.00 0.00; H 154: -1.53 -1.09 0.72; Ga 9: 1.22 0.13 0.90; Zn 51: -1.57 -2.81 0.81; In 2: -2.63 -0.48 2.05; O 121: -3.36 -2.57 1.83; O 125: -2.60 0.40 -1.18; O 87: -0.41 1.63 -2.14; O 119: 2.12 1.74 0.44; O 145: -0.17 -3.24 2.03; O 95: 2.58 -1.06 0.45; O 142: 1.10 0.28 2.73; Zn 28: 1.01 2.49 -1.07; Ga 16: -1.89 2.13 -1.11; In 6: -1.39 -0.20 -2.79; O 104: -1.76 -1.13 3.84; O 132: -1.22 2.88 0.44; O 115: -4.52 -0.03 1.50; Zn 37: -0.52 0.40 3.85; O 83: -2.31 -4.06 -0.47; O 81: -2.13 1.49 2.89; Zn 61: -4.16 -0.74 -1.50; O 106: -0.86 -2.17 -2.55; Zn 66: -0.33 -2.57 3.82; Ga 12: 3.14 -1.54 -1.25; Zn 67: -5.26 -1.78 1.36; O 93: -5.02 -2.22 -0.56; O 73: 2.01 -2.76 -1.98", "atoms": [{"line": "O 1s of atom 142", "is": "the most changed O within 4 Å", "neighbours_(and_how_many_O_each_metal_has)": "Ga at 1.84 Å (3 O), Ga at 1.87 Å (4 O), Zn at 1.97 Å (5 O)", "from_the_defect_Å": 2.88, "in_the_perfect_film": "Ga at 1.89 Å (4 O), Ga at 1.90 Å (4 O), Zn at 2.02 Å (5 O), Zn at 2.15 Å (4 O)", "moved_from_there_Å": 0.15, "initial-state_shift_in_r²SCAN_eV": 0.05, "of_which_the_change_from_the_perfect_film_eV": -0.41, "shift_with_the_hole_eV": {"r²SCAN": 0.26, "LAK": 0.29, "HSE06": 0.27}}, {"line": "Ga 2p of atom 9", "is": "the nearest metal to an H on metal", "neighbours": "O at 1.84, 1.86 and 1.90 Å; H at 1.53 Å; nearest metal Zn at 2.99 Å", "from_the_defect_Å": 1.53, "in_the_perfect_film": "O at 1.83, 1.84, 1.89 and 1.92 Å; nearest metal Zn at 2.96 Å", "moved_from_there_Å": 0.44, "initial-state_shift_in_r²SCAN_eV": -0.19, "of_which_the_change_from_the_perfect_film_eV": -0.48, "shift_with_the_hole_eV": {"r²SCAN": -0.25, "LAK": -0.25, "HSE06": -0.29}}, {"line": "Zn 2p of atom 51", "is": "the nearest metal to an H on metal", "neighbours": "O at 1.90, 1.94 and 2.08 Å; H at 1.72 Å; nearest metal In at 2.84 Å", "from_the_defect_Å": 1.72, "in_the_perfect_film": "O at 1.92, 1.98, 2.04 and 2.11 Å; nearest metal In at 2.94 Å", "moved_from_there_Å": 0.3, "initial-state_shift_in_r²SCAN_eV": 0.48, "of_which_the_change_from_the_perfect_film_eV": 0.39, "shift_with_the_hole_eV": {"r²SCAN": 0.24, "LAK": 0.16, "HSE06": 0.23}}], "other_atoms_within_4_Å": {"columns": "the atom (and its neighbours), its distance from the defect in Å, its initial-state shift in r²SCAN, and the change in that from the perfect film, in eV", "rows": ["In 2 (4 O and 1 H, was 5 O) 1.83 -0.01 0.08", "O 121 (InGaZn2) 2.61 -0.15 -0.15", "O 125 (InGaZn) 2.64 -0.49 0.02", "O 87 (InGaZn) 2.72 -0.69 -0.02", "O 119 (GaZn3) 2.78 0.13 -0.23", "O 145 (Zn3) 2.81 -0.47 0.22", "O 95 (Ga2Zn) 2.82 -0.07 -0.14", "Zn 28 (4 O) 2.89 -0.64 0.09", "Ga 16 (4 O) 3.05 -0.47 0.02", "In 6 (5 O) 3.12 -0.19 0.03", "O 104 (InZn3) 3.13 0.01 0.06", "O 132 (Ga2Zn) 3.16 -0.21 0.02", "O 115 (In2Zn) 3.27 -0.50 -0.06", "Zn 37 (5 O) 3.28 -0.02 -0.12", "O 83 (GaZn3) 3.30 0.39 0.02", "O 81 (In2GaZn) 3.37 0.17 0.12", "Zn 61 (4 O) 3.46 0.11 0.07", "O 106 (InGaZn) 3.46 -0.28 -0.03", "Zn 66 (4 O) 3.54 -0.08 -0.01", "Ga 12 (4 O) 3.72 0.47 -0.04", "Zn 67 (4 O) 3.85 -0.08 -0.11", "O 93 (GaZn3) 3.89 0.19 -0.01", "O 73 (Ga2Zn) 3.94 0.26 -0.07"]}, "initial-state_shifts_in_r²SCAN_of_the_cell's_83_O": {"mean_change_from_the_perfect_film_of_the_15_within_4_Å_eV": -0.04, "greatest_eV": {"here": 0.88, "at_the_same_sites_in_the_perfect_film": 0.93}, "number_over_+0.8_eV": {"here": 2, "at_the_same_sites_in_the_perfect_film": 2}}, "mean_seconds_for_one_hole_on_16_vCPUs,_with_the_last_two_starting_from_r²SCAN's_orbitals": {"the start in PBEsol": 321, "r²SCAN": 422, "LAK": 456, "HSE06": 2461}, "run_times": ["r²SCAN ground state, with core levels and field gradients, in VASP, 2 runs (154 to 155 atoms): 408 to 414 s each on 16 vCPUs (Intel Xeon).", "single points with a core hole in r²SCAN, then LAK, then HSE06, in VASP, 3 runs (155 atoms): 2,995 to 4,982 s each on 16 vCPUs (AMD EPYC, Intel Xeon).", "LAK ground state, with core levels and field gradients, in VASP (155 atoms): 572 s on 16 vCPUs (Intel Xeon).", "HSE06 ground state, with core levels and field gradients, in VASP (155 atoms): 2,653 s on 16 vCPUs (Intel Xeon)."]}